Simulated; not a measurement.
{"step": "Ru(cyclo[CH2CHCHCHCHCH])(cymene)* → Ru(cymene)* + cyclo[CH2CHCHCHCHCH]*", "abbreviations": {"cymene": "p-cymene, C10H14"}, "face": "Ru(0001)", "about": "Part of a network of reactions for the thermal atomic layer deposition of Ru on itself. The slab was cut from the crystal at rev-vdW-DF2's lattice (a = 2.711, c = 4.276 Å), and is 6.4 Å thick, with its lowest 50% of atoms held. In rev-vdW-DF2's tests of this slab with Cl, CO and an adatom, a finer k-mesh than the energies' moved an energy of adsorption by up to 0.01 eV (0.5%), a wider cell (where the site was the same) by 0.01 eV (0.6%), and more held layers by 0.07 eV (3.3%), where the percentages are of those energies' mean size.", "method": "Plane-wave PAW DFT in our DFT code. rev-vdW-DF2 made the structures and vibrations, from starts that learned potentials proposed, and r²SCAN+rVV10, optB88-vdW and RPBE are single points on those structures. optB88-vdW is close kin to rev-vdW-DF2, so their agreement shows little, and RPBE has no dispersion, so it binds large fragments too weakly. A star marks what is adsorbed. Each fragment is alone in its cell on a clean face, where a film that grows is crowded and rough. Energies are electronic, with no zero-point energy unless they say so. The slab is Ru100, with its lowest 50 atoms held, in a cell of 1.59 nm² by 25 Å, with a dipole correction. Its k-mesh is 2×2 shifted for structures and 3×3 shifted for energies, which are extrapolated from a Gaussian smearing of 0.2 eV. Each energy had a search for lower electronic states. rev-vdW-DF2's also tested for a magnet, and the other methods have spin only where it found one. Wavenumbers are with the slab held still, so by the reduced mass the stretch of a bond to one of its atoms is too low, by up to about half where that atom is much the lighter. Reactants and products are each at their lowest found, and apart, from runs that aren't among those timed here. Atoms count as bonded within 1.22 times the sum of their covalent radii plus 0.1 Å, and hollows of different stacking aren't told apart.", "search": "The learned potential PET-MAD began 32 scans, and refined the lowest, which it also tried at 24 other places. Another learned potential climbed from 32 copies of the lowest tops. A second search began from a low pose of Ru(cyclo[CH2CHCHCHCHCH])(cymene)* that DFT had relaxed. DFT tried 5 of the lowest paths, and a lower one may exist. Moves between sites and conformers are taken to be faster than the step. One calculator jumped between all these structures, which is the likely cause of any warning on its trajectory's energy.", "known_errors": ["Against 15 barriers of small molecules on Ru, Rh, Ir and NiAl, derived from measurements (three are those of functionals that match molecular beams, one of them RPBE), the mean absolute error was 0.41 eV (46% of the mean size) in rev-vdW-DF2, 0.50 (55%) in r²SCAN+rVV10, 0.35 (39%) in optB88-vdW and 0.16 (18%) in RPBE. On average rev-vdW-DF2 put the 7 from the gas 0.56 eV (77%) too low, the 5 splittings on the surface 0.29 eV (31%) too low and the 3 recombinations 0.28 eV (22%) too high. In rev-vdW-DF2, 29 differences between them of over 0.2 eV (0.87 on average) were 58% off, and 86% had the right sign. So rev-vdW-DF2 missed our pass mark (0.2 eV and 25%, with differences under 50% off and 85% right in sign). RPBE met it. Trends between faces are barely tested. No measured case had a halogen, a precursor or a large ligand, or was on Mo or a silicide.", "In all 26 whole reactions that were checked against tabulated enthalpies (of metal halides, carbonyls and RuO₄), all four methods put the way from the gaseous precursor to the film too far uphill, by a mean 1.6 to 1.9 eV a molecule (47% to 57% of the mean size). Their spread doesn't show this error, and how it's shared among the steps is unknown.", "A random 162 steps were searched again on PET-MAD alone, about three times as hard and from another seed. In rev-vdW-DF2 its top was over 0.1 eV lower (about 14% of a typical barrier) in 24, and that much higher in 11. Only 10 of the lower ones were converged saddles that lead to the products, and those were at most 0.5 eV lower.", "As a test of the program alone, VASP made r²SCAN+rVV10 single points on the same structures for 1099 steps of smaller fragments without spin. Its barriers differed from our DFT code's by a mean 0.004 eV (0.6% of their mean size), and by at most 0.03."], "outcome": "The top is a saddle that was converged on DFT's forces, with a negative curvature along its mode. DFT relaxations from its two sides gave the structures before and after it. Those could stop at 0.05 eV/Å, so either may be a shelf and no true minimum.", "top_above_the_reactants_eV": {"r²SCAN+rVV10": 1.17, "optB88-vdW": 0.66, "RPBE": -0.03}, "reaction_energy_eV": {"rev-vdW-DF2": -0.69, "r²SCAN+rVV10": -0.6, "optB88-vdW": -0.94, "RPBE": -1.9, "range": "1.30 eV, 126% of their mean size (0.34 eV without RPBE)", "signs": "agree"}, "rates": {"about": "By transition-state theory, at kT/h over the highest in free energy of the top and the two sides, with no tunnelling, diffusion or count of equivalent paths. Where two fragments meet, a constant is per site, and is to be multiplied by both coverages. The adsorbate's atoms vibrate harmonically on a rigid slab, with imaginary modes and those under 50 cm⁻¹ raised to that, which understates the entropy of what is loosely bound.", "°C": [200, 300, 400], "forward": {"rev-vdW-DF2_zero_point_change_to_the_top_eV": 0.13, "rev-vdW-DF2_prefactor_over_the_top_at_300_°C_per_s": "1.9e+14", "log10_rate_constant_per_s": {"rev-vdW-DF2": [2.4, 4.6, 6.0], "r²SCAN+rVV10": [0.4, 2.9, 4.6], "optB88-vdW": [5.9, 7.4, 8.4], "RPBE": [13.0, 13.1, 13.1], "range": [12.6, 10.2, 8.5], "range_without_RPBE": [5.5, 4.5, 3.8]}}, "backward": {"rev-vdW-DF2_zero_point_change_to_the_top_eV": -0.06, "rev-vdW-DF2_prefactor_over_the_top_at_300_°C_per_s": "9.6e+12", "log10_rate_constant_per_s": {"rev-vdW-DF2": [-4.2, -1.2, 1.0], "r²SCAN+rVV10": [-5.3, -2.1, 0.2], "optB88-vdW": [-3.4, -0.5, 1.5], "RPBE": [-6.5, -3.3, -1.0], "range": [3.1, 2.8, 2.5], "range_without_RPBE": [1.9, 1.6, 1.3]}}}, "in_rev-vdW-DF2": {"apart": {"Ru(cyclo[CH2CHCHCHCHCH])(cymene)*": "Ru to 4 Ru; C to 1 Ru (×9); C to 2 Ru", "Ru(cymene)*": "Ru to 3 Ru", "cyclo[CH2CHCHCHCHCH]*": "C to 1 Ru (×5)"}, "along_the_path": {"before": {"eV_against_the_top_on_the_structures_mesh": -0.1, "parting_Ru1–C30_Å": 2.2, "bonded": "Ru to 3 Ru; C to 1 Ru (×4); C to 2 Ru"}, "top": {"eV_against_the_top_on_the_structures_mesh": 0.0, "parting_Ru1–C30_Å": 2.58, "bonded": "Ru to 4 Ru; C to 1 Ru (×3); C to 2 Ru (×2)"}, "after": {"eV_against_the_top_on_the_structures_mesh": -1.38, "parting_Ru1–C30_Å": 4.25, "bonded": "Ru to 3 Ru; C to 1 Ru (×5)"}}, "at_the_top": {"bonds_to_the_slab_Å": {"Ru1–Ru(s)": [2.31, 2.55, 2.96, 2.98], "C26–Ru(s)": [2.12], "C28–Ru(s)": [2.44, 2.54], "C30–Ru(s)": [2.22], "C35–Ru(s)": [2.17], "C37–Ru(s)": [2.5, 2.5]}, "own_bonds_Å": {"C2–C6": 1.5, "C6–C7": 1.4, "C7–C9": 1.4, "C9–C11": 1.41, "C11–C12": 1.52, "C12–C14": 1.53, "C12–C18": 1.54, "Ru1–C22": 2.23, "C11–C22": 1.43, "Ru1–C24": 2.29, "C6–C24": 1.42, "C22–C24": 1.43, "C26–C28": 1.45, "C28–C30": 1.46, "C30–C32": 1.53, "C32–C35": 1.51, "C26–C37": 1.45, "C35–C37": 1.45}, "bader_charge_e": -0.31, "bader_charges_e": {"Ru1": 0.27, "C2": 0.02, "C6": -0.02, "C7": -0.03, "C9": -0.05, "C11": -0.05, "C12": 0.08, "C14": 0.01, "C18": 0.01, "C22": -0.1, "C24": -0.12, "C26": -0.12, "C28": -0.14, "C30": -0.17, "C32": 0.05, "C35": -0.11, "C37": -0.16}, "work_function_eV": {"clean": 5.29, "with_it": 3.88}, "d_band_centre_of_the_bonded_atoms_when_clean_eV": -1.46, "largest_move_of_a_slab_atom_Å": 0.2, "wavenumbers_cm-1": "74i 38 40 52 62 66 69 80 89 96 105 123 148 180 200 225 247 266 268 277 281 303 312 337 389 409 426 427 432 466 514 537 549 598 613 648 678 747 760 787 787 792 817 839 841 878 893 895 905 910 917 925 940 956 965 995 1007 1007 1036 1041 1074 1077 1104 1110 1114 1146 1161 1185 1196 1225 1261 1262 1270 1296 1312 1325 1332 1338 1352 1353 1358 1362 1362 1398 1409 1419 1421 1427 1435 1446 1450 1509 1528 2775 2793 2864 2872 2880 2895 2930 2939 2954 2964 2972 2976 2991 2997 3004 3014 3017 3041 3048 3060 3081", "structure_Å": "Ru1 0.00 0.00 1.96; C2 -0.74 3.26 3.78; H3 -1.67 3.70 4.19; H4 0.11 3.68 4.33; H5 -0.68 3.59 2.73; C6 -0.78 1.77 3.88; C7 0.02 1.06 4.78; H8 0.74 1.61 5.40; C9 -0.05 -0.34 4.89; H10 0.60 -0.85 5.60; C11 -0.94 -1.10 4.11; C12 -1.05 -2.60 4.34; H13 -1.14 -2.72 5.44; C14 -2.28 -3.24 3.70; H15 -3.22 -2.76 4.03; H16 -2.25 -3.17 2.60; H17 -2.33 -4.31 3.95; C18 0.22 -3.35 3.90; H19 0.34 -3.28 2.80; H20 0.14 -4.42 4.16; H21 1.12 -2.95 4.38; C22 -1.80 -0.39 3.22; H23 -2.61 -0.91 2.70; C24 -1.71 1.03 3.10; H25 -2.48 1.56 2.53; C26 4.94 -0.94 2.12; H27 5.78 -1.52 2.52; C28 3.61 -1.54 2.09; H29 3.56 -2.61 2.34; C30 2.44 -0.73 2.38; H31 1.72 -1.30 2.98; C32 2.76 0.66 2.94; H33 3.04 0.55 4.01; H34 1.88 1.32 2.92; C35 3.88 1.33 2.18; H36 4.11 2.35 2.52; C37 5.04 0.49 1.98; H38 6.05 0.94 2.15; Ru(s) -0.61 -1.09 0.02; Ru(s) -1.82 1.32 0.04; Ru(s) 2.18 -0.99 0.19; Ru(s) 0.83 1.45 0.04; Ru(s) 4.95 -1.03 0.00; Ru(s) 3.59 1.38 0.04; Ru(s) 6.33 1.34 0.01"}}, "notes": ["Whatever has over nine atoms other than H is in a wider cell than the rest. Each energy is taken against its own cell's clean slab."], "doubts": ["Some of these results are doubtful; see the notes after them."], "notes_on_the_results": {"doubts": ["Ru(cyclo[CH2CHCHCHCHCH])(cymene)* has a ring that lies on the slab, and holds its Ru by only one carbon, so it's well on the way to splitting."]}, "run_times": ["a search for a fragment's poses with the learned potential PET-MAD (138 atoms): 679 s on 16 vCPUs (AMD EPYC).", "a search for a step's saddles with the learned potential PET-MAD, 2 runs (138 atoms): 2,960 to 3,111 s each on 16 vCPUs (AMD EPYC).", "rev-vdW-DF2 search for a saddle and its ends in our DFT code, with the learned potential PET-MAD choosing the steps, 3 runs (138 atoms): 330 to 3,229 s each on 16 vCPUs (AMD EPYC, Intel Xeon).", "rev-vdW-DF2 relaxation of a slab in our DFT code (100 atoms): 82 s on 16 vCPUs (AMD EPYC).", "rev-vdW-DF2 single point on a slab in our DFT code, with a search for lower electronic states, 3 runs (100 to 138 atoms): 47 to 852 s each on 16 vCPUs (AMD EPYC).", "r²SCAN+rVV10 single point on a slab in our DFT code, with a search for lower electronic states, 2 runs (100 to 138 atoms): 266 to 381 s each on 16 vCPUs (AMD EPYC).", "optB88-vdW single point on a slab in our DFT code, with a search for lower electronic states, 2 runs (100 to 138 atoms): 78 to 153 s each on 16 vCPUs (AMD EPYC).", "RPBE single point on a slab in our DFT code, with a search for lower electronic states, 2 runs (100 to 138 atoms): 54 to 123 s each on 16 vCPUs (AMD EPYC, Intel Xeon).", "searches for saddles and their ends with a learned potential, and not DFT (138 atoms): 32 s on one shared H100.", "rev-vdW-DF2 force constants of an adsorbate by finite differences in our DFT code, 7 runs (138 atoms): 1,007 to 2,478 s each on 16 vCPUs (AMD EPYC, Intel Xeon)."]}